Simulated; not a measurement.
{"formula": "Y4PdGe3", "space_group": "Pmm2", "property": "orbital make-up of the electronic states", "method": {"name": "r²SCAN, with Löwdin's projections of the states", "program": "our DFT code", "known_error": "In our tests on 61 crystals, our DFT code and VASP agreed within 0.05 eV on a centre and 1 point on a share nine times in ten, but another choice of orbitals often changes a share by 10 to 60% of itself, and typically moves a centre by 0.1 eV, or by 0.3 for an early metal's d and 0.7 for a metal's p."}, "notes": ["Our DFT code projects the states on free atoms' orbitals, made orthogonal by Löwdin's method, and our own script averages over energy, so counts and shares are approximate.", "A shell's centre is the mean energy of the middle 80% of its filled states, over all its element's atoms, and its marks are the means around their 10% and 90% points. Its count includes its share of the bonds, so a formally empty shell has one too.", "Energies are from the Fermi level, and states are counted down to −12 eV, or −17 for Y 4d, Ge 4s and Ge 4p. A shell may have gaps between its marks, so its centre is a mean and needn't be a level. Weight in a distant band can pull a mark far out, and the centre too.", "Densities of states are of both spins, and are converged to about 5%, except beside narrow peaks and in dips. Those at the Fermi level are averaged over about 0.1 eV, so beside a steep edge they take in its tail.", "The rest of the states lies in shells that aren't named, such as most elements' outer s, or in no orbital, as between the atoms. Most metals' empty p shells aren't projected on, so their neighbours' counts and shares take in part of that weight.", "The d shell of Y is wide enough to take in part of the neighbours' states, so its weight in the filled states and at the Fermi level can be too high."], "values": {"filled_shells": {"Y 4d": {"electrons_per_atom": 2.0, "centre_eV": -2.02, "lower_mark_eV": -6.4, "upper_mark_eV": -0.3}, "Pd 4d": {"electrons_per_atom": 9.2, "centre_eV": -3.38, "lower_mark_eV": -4.0, "upper_mark_eV": -2.4}, "Ge 4s": {"electrons_per_atom": 1.4, "centre_eV": -8.62, "lower_mark_eV": -10.5, "upper_mark_eV": -5.5}, "Ge 4p": {"electrons_per_atom": 3.0, "centre_eV": -2.53, "lower_mark_eV": -4.9, "upper_mark_eV": -0.7}}, "states_at_the_fermi_level_per_eV_per_atom": 0.64, "mean_states_per_eV_per_atom_in_ranges_from_the_fermi_level": {"−1.5 to 0 eV": 0.6, "−0.3 to 0 eV": 0.56, "0 to 0.3 eV": 0.55, "0 to 1.5 eV": 0.59}, "shares_at_the_fermi_level_percent": {"Y 4d": 63, "Ge 4p": 23, "Pd 4d": 3, "Ge 4s": 1, "the rest": 10}, "states_at_the_fermi_level_per_eV_per_atom_of_its_element": {"Y 4d": 0.81, "Pd 4d": 0.15, "Ge 4s": 0.01, "Ge 4p": 0.4}}, "structure": {"cell": {"a": 4.062, "b": 4.169, "c": 10.841}, "sites": [["Y", "1a", 0, 0, 0], ["Y", "1b", 0, 0.5, 0.4973], ["Y", "1c", 0.5, 0, 0.7211], ["Y", "1d", 0.5, 0.5, 0.225], ["Pd", "1a", 0, 0, 0.2778], ["Ge", "1b", 0, 0.5, 0.7752], ["Ge", "1c", 0.5, 0, 0.4454], ["Ge", "1d", 0.5, 0.5, 0.9414]], "relaxed_in": "r²SCAN", "starting_structure": "a calculated one from the Alexandria database"}, "ground_state": {"method": "r²SCAN", "program": "our DFT code", "energy_above_hull_meV_per_atom": 70, "magnetic_order": "none"}, "notes_on_the_results": {"notes": ["Within 1.5 eV of the Fermi level the density of states, per eV and atom and averaged over about 0.1 eV, is highest (0.84) at −0.70 eV. It stays above half of that from −1.28 to +0.38 eV. Within 1.5 eV of the Fermi level it is lowest (0.33) at the lower end of that range."]}, "run_times": {"this_property": ["Our DFT code, r²SCAN single point with density of states (8 atoms, 324 k-points, 1,536-point k-mesh for the density of states): 38 s on 16 vCPUs (AMD EPYC)."]}}